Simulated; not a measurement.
{"fragment": "cyclo[CCH2CH2CHCHCH2CH2CH]", "formula": "C8H11", "covered_by": "N*, 4 in the cell, or 3.9 a nm²", "face": "Ir(111)", "about": "Part of a network of reactions for the thermal atomic layer deposition of Ir on itself. The slab was cut from the crystal at rev-vdW-DF2's lattice (a = 3.859 Å), and is 11.1 Å thick, with its lowest 67% of atoms held. In rev-vdW-DF2's tests of this slab with Cl, CO and an adatom, a finer k-mesh than the energies' moved an energy of adsorption by up to 0.02 eV (1.0%), a wider cell (where the site was the same) by 0.05 eV (2.3%), and more held layers by 0.06 eV (2.9%), where the percentages are of those energies' mean size.", "method": "Plane-wave PAW DFT in our DFT code. rev-vdW-DF2 made the structures and vibrations, from starts that learned potentials proposed, and r²SCAN+rVV10, optB88-vdW and RPBE are single points on those structures. optB88-vdW is close kin to rev-vdW-DF2, so their agreement shows little. RPBE has no dispersion, so it binds large fragments too weakly, to the slab and to each other. A star marks what is adsorbed. Energies are electronic, with no zero-point energy unless they say so. PET-MAD ran with D3 dispersion. The slab is Ir96, with its lowest 64 atoms held, in a cell of 1.03 nm² by 30 Å, with a dipole correction. Its k-mesh is 2×2 shifted for structures and 3×3 shifted for energies, which are extrapolated from a Gaussian smearing of 0.2 eV. Each energy had a search for lower electronic states. rev-vdW-DF2's also tested for a magnet, and the other methods have spin only where it found one. In a bond or a structure the slab's atoms are marked (s) and the layer's (l), and z is from the slab's highest atom under the layer alone. Atoms count as bonded within 1.22 times the sum of their covalent radii plus 0.1 Å, and hollows of different stacking aren't told apart. Wavenumbers are with the slab held still, so by the reduced mass the stretch of a bond to one of its atoms is too low, by up to about half where that atom is much the lighter. The layer is held still too, so the stretch of a heavy atom's bond to one of its light atoms can be several times too low. The layer's copies are spectators, and whatever the equation names is added to them. Every structure has that same count, which stay whole on the slab but are arranged anew, and its energy is taken against the layer alone, as its own search arranged it, which needn't be the lowest way. What is added can squeeze the spectators into the rest of a small cell, which can cost more than on a wide face at this coverage. Only a metal atom that is added, bare or in a complex, may bond to spectators, and not if one of its ligands is their like. Any other bond to one counts as another species, and so as another step. Whether such a layer would form, or last at a process's temperature, isn't tested here.", "the_layer_alone_in_rev-vdW-DF2": {"copies_by_their_bonds": {"N to 3 Ir": 4}}, "known_errors": ["Against 9 binding energies of H, O and small molecules on Ru, Rh and Ir, derived from measurements, the mean absolute error was 0.33 eV (29% of the mean size) in rev-vdW-DF2, 0.49 (43%) in r²SCAN+rVV10, 0.33 (29%) in optB88-vdW and 0.29 (25%) in RPBE. In rev-vdW-DF2, all of them were too strong. RPBE's error is mostly that of NH₃ and two alkanes, which it binds too weakly or not at all. In rev-vdW-DF2, 7 differences between them of over 0.2 eV (0.61 on average) were 25% off, and 100% had the right sign. So rev-vdW-DF2 missed our pass mark (0.2 eV and 25%, with differences under 50% off and 85% right in sign). Trends between faces are barely tested. No measured case had a halogen, a precursor or a large ligand, or was on Mo or a compound.", "That check is of clean faces. Among spectators only two values were checked, water's binding among O on Ru and CO's barrier to burning among O on Rh (with 0.44 of a layer, against the measured 0.5), and the mean absolute error was 0.18 eV (20% of the mean size) in rev-vdW-DF2, 0.33 (37%) in r²SCAN+rVV10, 0.18 (21%) in optB88-vdW and 0.27 (30%) in RPBE. These are too few for a pass.", "A lower arrangement may exist. A fragment that is no step's reactant has seldom had such a start.", "Of 161 random states and tops on covered faces, a search twice as long from another seed found one lower by over 0.1 eV for 29 (18%), by 1.12 eV at most, and only a higher one for 25. It found one for 1 of the 2 that had none.", "In 14 random cases with no spin in the narrower cells, VASP's r²SCAN+rVV10 gave the saddles' heights over their two ends within 0.008 eV of this program's on average (1.0% of their mean size), and 0.04 eV at worst."], "search": "The learned potential PET-MAD relaxed 72 starts, and then 32 changes to the lowest. Some were set aside, as it broke up (7 starts); it bonded to a spectator (5 starts). Another learned potential relaxed the lowest again. DFT relaxed 5 of the proposed structures.", "reaction": "8 CH4(g) → cyclo[CCH2CH2CHCHCH2CH2CH]* + 10.5 H2(g)", "its_energy_eV": {"covered": {"rev-vdW-DF2": 6.77, "r²SCAN+rVV10": 7.44, "optB88-vdW": 6.85, "RPBE": 10.02, "range": "3.25 eV, 42% of their mean size (0.67 eV without RPBE)", "signs": "agree"}, "clean": {"rev-vdW-DF2": 6.19, "r²SCAN+rVV10": 6.83, "optB88-vdW": 6.29, "RPBE": 9.37}}, "rise_from_the_clean_face_eV": {"rev-vdW-DF2": 0.59, "r²SCAN+rVV10": 0.62, "optB88-vdW": 0.56, "RPBE": 0.65, "range": "0.09 eV, 15% of their mean size (0.06 eV without RPBE)", "signs": "agree"}, "in_rev-vdW-DF2": {"bonded": "C to 2 Ir; C to 1 Ir (×3)", "bonded_on_the_clean_face": "C to 2 Ir; C to 1 Ir (×3)", "bonds_to_the_slab_Å": {"C1–Ir(s)": [2.06, 2.16], "C2–Ir(s)": [2.13], "C10–Ir(s)": [2.18], "C12–Ir(s)": [2.17]}, "own_bonds_Å": {"C1–C2": 1.49, "C2–C4": 1.52, "C4–C7": 1.53, "C7–C10": 1.51, "C10–C12": 1.51, "C12–C14": 1.54, "C1–C17": 1.51, "C14–C17": 1.55}, "bader_charge_e": -0.17, "bader_charges_e": {"C1": -0.19, "C2": -0.1, "C4": 0.04, "C7": 0.04, "C10": -0.09, "C12": -0.09, "C14": 0.04, "C17": 0.05}, "work_function_eV": {"the_layer_alone": 5.93, "with_it": 4.76}, "wavenumbers_cm-1": "119 141 149 193 210 243 268 313 357 381 425 504 524 575 655 681 760 788 798 813 867 937 946 963 977 996 1015 1045 1075 1126 1146 1165 1185 1208 1215 1232 1251 1258 1281 1291 1333 1346 1407 1413 1419 1436 2685 2851 2873 2894 2896 2920 2932 2943 2958 2985 2986", "to_the_nearest_spectators_Å": ["H8–N(l) 2.41", "H3–N(l) 3.06", "H15–N(l) 3.50"], "structure_Å": "C1 0.00 0.00 1.69; C2 0.17 1.45 1.98; H3 1.25 1.62 2.18; C4 -0.56 2.16 3.12; H5 -0.08 3.14 3.24; H6 -0.30 1.59 4.04; C7 -2.08 2.35 3.04; H8 -2.32 3.39 2.78; H9 -2.49 2.22 4.07; C10 -2.88 1.43 2.14; H11 -3.95 1.59 2.36; C12 -2.58 -0.04 2.12; H13 -3.56 -0.57 2.04; C14 -1.77 -0.73 3.24; H15 -2.22 -1.71 3.44; H16 -1.86 -0.14 4.17; C17 -0.28 -0.93 2.84; H18 0.41 -0.72 3.68; H19 -0.12 -1.98 2.53; Ir(s) -1.56 -0.35 0.23; Ir(s) 1.11 -0.35 -0.02; Ir(s) -0.15 2.07 -0.03; Ir(s) -2.92 1.95 0.03; N(l) -2.91 5.05 1.14; N(l) 3.92 2.67 1.12; N(l) -3.01 -4.23 1.14"}, "run_times": ["a search for a fragment's layers with the learned potential PET-MAD (116 atoms): 1,474 s on 16 vCPUs (AMD EPYC).", "anneals by molecular dynamics, and relaxations with a learned potential, and not DFT (100 atoms): 90 s on one shared H100.", "relaxations with a learned potential, and not DFT, 2 runs (100 to 119 atoms): 1 s each on one shared H100.", "rev-vdW-DF2 relaxation of a slab in our DFT code, 10 runs (100 to 119 atoms): 60 to 279 s each on 16 vCPUs (AMD EPYC, Intel Xeon).", "rev-vdW-DF2 single point on a slab in our DFT code, with a search for lower electronic states, 4 runs (100 to 119 atoms): 46 to 494 s each on 16 vCPUs (AMD EPYC).", "a search for a fragment's poses with the learned potential PET-MAD (115 atoms): 822 s on 16 vCPUs (AMD EPYC).", "a search for a fragment's poses among spectators with the learned potential PET-MAD (119 atoms): 272 s on 16 vCPUs (Intel Xeon).", "r²SCAN+rVV10 single point on a slab in our DFT code, with a search for lower electronic states, 2 runs (100 to 119 atoms): 398 to 603 s each on 16 vCPUs (AMD EPYC, Intel Xeon).", "optB88-vdW single point on a slab in our DFT code, with a search for lower electronic states, 2 runs (100 to 119 atoms): 84 to 189 s each on 16 vCPUs (AMD EPYC, Intel Xeon).", "RPBE single point on a slab in our DFT code, with a search for lower electronic states, 2 runs (100 to 119 atoms): 68 to 135 s each on 16 vCPUs (AMD EPYC, Intel Xeon).", "rev-vdW-DF2 force constants of an adsorbate by finite differences in our DFT code, 4 runs (119 atoms): 627 to 1,133 s each on 16 vCPUs (AMD EPYC, Intel Xeon)."]}